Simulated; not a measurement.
{"series": "Ions by the loss of NH2 from Ge(NH2)2X, in the gas", "what_changes": "the ligand X", "about": "These values are gathered from the members' own records, and the series may have further members that aren't given here. A pair of members is compared in the methods that have both. The methods disagree on it if two put it in opposite orders, each by more than any stated margin, and it's otherwise too close to tell if one is within that margin. Signs are counted likewise. A percentage is null where the mean size is within the margin. Agreement between methods doesn't show that they're right.", "quantities": [{"quantity": "the threshold at 0 K of dissociative attachment, with the electron on what is lost, in eV", "methods_and_checks": ["A threshold is the least energy that an electron has to bring for the parts at rest, with no barrier or resonance calculated, and a negative one means that the step gives out energy. Single points in PySCF, in a triple-zeta basis with diffuse functions (quadruple zeta for CCSD(T)), on ωB97X-D3(BJ) structures, with a shared spin–orbit shift and, unless the value is vertical, zero-point energy. A member may never have been made. Each ion has the lowest form that any start reached. Other isomers weren't searched for, and may lie lower. Thresholds of attachment aren't checked against measurements."], "members": [{"member": "e⁻ + GeH(NH2)2 → GeH(NH2) + NH2⁻ (X = H)", "ωB97M-V": 1.12, "PBE0-D3(BJ)": 1.35, "r²SCAN-D4": 1.36, "B2GP-PLYP-D3(BJ)": 1.2, "CCSD(T)": 1.1}, {"member": "e⁻ + GeMe(NH2)2 → GeMe(NH2) + NH2⁻ (X = Me)", "ωB97M-V": 1.16, "PBE0-D3(BJ)": 1.38, "r²SCAN-D4": 1.39, "B2GP-PLYP-D3(BJ)": 1.24, "CCSD(T)": 1.15}, {"member": "e⁻ + GeF(NH2)2 → GeF(NH2) + NH2⁻ (X = F)", "ωB97M-V": 0.63, "PBE0-D3(BJ)": 0.87, "r²SCAN-D4": 0.86, "B2GP-PLYP-D3(BJ)": 0.71, "CCSD(T)": 0.64}, {"member": "e⁻ + GeCl(NH2)2 → GeCl(NH2) + NH2⁻ (X = Cl)", "ωB97M-V": 0.71, "PBE0-D3(BJ)": 0.93, "r²SCAN-D4": 0.93, "B2GP-PLYP-D3(BJ)": 0.78, "CCSD(T)": 0.71}, {"member": "e⁻ + Ge(NH2)3 → Ge(NH2)2 + NH2⁻ (X = NH2, amido)", "ωB97M-V": 0.72, "PBE0-D3(BJ)": 0.96, "r²SCAN-D4": 0.96, "B2GP-PLYP-D3(BJ)": 0.79, "CCSD(T)": 0.72}], "agreement": {"margin": 0.05, "all methods": {"on_each_member's_sign": {"agree": 5, "disagree": 0}, "on_each_pair's_order": {"agree": 8, "disagree": 0, "too_close_to_tell": 2}}, "PBE0-D3(BJ) against ωB97M-V": {"on_each_member's_sign": {"agree": 5, "disagree": 0}, "on_each_pair's_order": {"agree": 8, "disagree": 0, "too_close_to_tell": 2}, "mean_difference": 0.23, "mean_absolute_difference_as_percent_of_the_mean_size": 26.5, "mean_absolute_difference_in_changes_between_members_as_percent_of_their_mean_size": 4.1}, "r²SCAN-D4 against ωB97M-V": {"on_each_member's_sign": {"agree": 5, "disagree": 0}, "on_each_pair's_order": {"agree": 8, "disagree": 0, "too_close_to_tell": 2}, "mean_difference": 0.232, "mean_absolute_difference_as_percent_of_the_mean_size": 26.7, "mean_absolute_difference_in_changes_between_members_as_percent_of_their_mean_size": 3.4}, "B2GP-PLYP-D3(BJ) against ωB97M-V": {"on_each_member's_sign": {"agree": 5, "disagree": 0}, "on_each_pair's_order": {"agree": 8, "disagree": 0, "too_close_to_tell": 2}, "mean_difference": 0.076, "mean_absolute_difference_as_percent_of_the_mean_size": 8.8, "mean_absolute_difference_in_changes_between_members_as_percent_of_their_mean_size": 2.0}, "CCSD(T) against ωB97M-V": {"on_each_member's_sign": {"agree": 5, "disagree": 0}, "on_each_pair's_order": {"agree": 8, "disagree": 0, "too_close_to_tell": 2}, "mean_difference": -0.004, "mean_absolute_difference_as_percent_of_the_mean_size": 0.9, "mean_absolute_difference_in_changes_between_members_as_percent_of_their_mean_size": 4.8}}}, {"quantity": "the threshold at 0 K of dissociative ionisation, in eV", "methods_and_checks": ["A threshold is the least energy that an electron has to bring for the parts at rest, with no barrier or resonance calculated, and a negative one means that the step gives out energy. Single points in PySCF, in a triple-zeta basis with diffuse functions (quadruple zeta for CCSD(T)), on ωB97X-D3(BJ) structures, with a shared spin–orbit shift and, unless the value is vertical, zero-point energy. A member may never have been made. Each ion has the lowest form that any start reached. Other isomers weren't searched for, and may lie lower. The check that follows covers only the members that are marked as within it. On 16 measured thresholds of dissociative ionisation (of halomethanes, three hydrides and three carbonyls), ωB97M-V is off by a mean of 0.25 eV (2.1%), which passes the limit of 3% that was set beforehand, as do its trends."], "members": [{"member": "e⁻ + GeH(NH2)2 → GeH(NH2)⁺ + NH2 + 2 e⁻ (X = H)", "ωB97M-V": 10.5, "PBE0-D3(BJ)": 10.52, "r²SCAN-D4": 10.5, "B2GP-PLYP-D3(BJ)": 10.5, "CCSD(T)": 10.58}, {"member": "e⁻ + GeMe(NH2)2 → GeMe(NH2)⁺ + NH2 + 2 e⁻ (X = Me)", "ωB97M-V": 9.99, "PBE0-D3(BJ)": 9.98, "r²SCAN-D4": 9.96, "B2GP-PLYP-D3(BJ)": 10.0, "CCSD(T)": 10.1}, {"member": "e⁻ + GeF(NH2)2 → GeF(NH2)⁺ + NH2 + 2 e⁻ (X = F)", "ωB97M-V": 10.92, "PBE0-D3(BJ)": 10.98, "r²SCAN-D4": 10.97, "B2GP-PLYP-D3(BJ)": 11.0, "CCSD(T)": 11.09}, {"member": "e⁻ + GeCl(NH2)2 → GeCl(NH2)⁺ + NH2 + 2 e⁻ (X = Cl)", "ωB97M-V": 10.89, "PBE0-D3(BJ)": 10.88, "r²SCAN-D4": 10.84, "B2GP-PLYP-D3(BJ)": 10.89, "CCSD(T)": 10.97}, {"member": "e⁻ + Ge(NH2)3 → Ge(NH2)2⁺ + NH2 + 2 e⁻ (X = NH2, amido)", "ωB97M-V": 10.08, "PBE0-D3(BJ)": 10.04, "r²SCAN-D4": 9.98, "B2GP-PLYP-D3(BJ)": 10.08, "CCSD(T)": 10.17}], "agreement": {"margin": 0.05, "all methods": {"on_each_member's_sign": {"agree": 5, "disagree": 0}, "on_each_pair's_order": {"agree": 8, "disagree": 0, "too_close_to_tell": 2}}, "PBE0-D3(BJ) against ωB97M-V": {"on_each_member's_sign": {"agree": 5, "disagree": 0}, "on_each_pair's_order": {"agree": 9, "disagree": 0, "too_close_to_tell": 1}, "mean_difference": 0.004, "mean_absolute_difference_as_percent_of_the_mean_size": 0.3, "mean_absolute_difference_in_changes_between_members_as_percent_of_their_mean_size": 8.6}, "r²SCAN-D4 against ωB97M-V": {"on_each_member's_sign": {"agree": 5, "disagree": 0}, "on_each_pair's_order": {"agree": 8, "disagree": 0, "too_close_to_tell": 2}, "mean_difference": -0.026, "mean_absolute_difference_as_percent_of_the_mean_size": 0.4, "mean_absolute_difference_in_changes_between_members_as_percent_of_their_mean_size": 13.1}, "B2GP-PLYP-D3(BJ) against ωB97M-V": {"on_each_member's_sign": {"agree": 5, "disagree": 0}, "on_each_pair's_order": {"agree": 9, "disagree": 0, "too_close_to_tell": 1}, "mean_difference": 0.018, "mean_absolute_difference_as_percent_of_the_mean_size": 0.2, "mean_absolute_difference_in_changes_between_members_as_percent_of_their_mean_size": 6.4}, "CCSD(T) against ωB97M-V": {"on_each_member's_sign": {"agree": 5, "disagree": 0}, "on_each_pair's_order": {"agree": 9, "disagree": 0, "too_close_to_tell": 1}, "mean_difference": 0.106, "mean_absolute_difference_as_percent_of_the_mean_size": 1.0, "mean_absolute_difference_in_changes_between_members_as_percent_of_their_mean_size": 7.9}}}, {"quantity": "the threshold at 0 K of dissociative attachment, with the electron on what remains, in eV", "methods_and_checks": ["A threshold is the least energy that an electron has to bring for the parts at rest, with no barrier or resonance calculated, and a negative one means that the step gives out energy. Single points in PySCF, in a triple-zeta basis with diffuse functions (quadruple zeta for CCSD(T)), on ωB97X-D3(BJ) structures, with a shared spin–orbit shift and, unless the value is vertical, zero-point energy. A member may never have been made. Each ion has the lowest form that any start reached. Other isomers weren't searched for, and may lie lower. Thresholds of attachment aren't checked against measurements."], "members": [{"member": "e⁻ + GeH(NH2)2 → GeH(NH2)⁻ + NH2 (X = H)", "ωB97M-V": 1.69, "PBE0-D3(BJ)": 1.67, "r²SCAN-D4": 1.59, "B2GP-PLYP-D3(BJ)": 1.75, "CCSD(T)": 1.68}, {"member": "e⁻ + GeMe(NH2)2 → GeMe(NH2)⁻ + NH2 (X = Me)", "ωB97M-V": 1.92, "PBE0-D3(BJ)": 1.91, "r²SCAN-D4": 1.82, "B2GP-PLYP-D3(BJ)": 1.96, "CCSD(T)": 1.9}, {"member": "e⁻ + GeF(NH2)2 → GeF(NH2)⁻ + NH2 (X = F)", "ωB97M-V": 1.21, "PBE0-D3(BJ)": 1.22, "r²SCAN-D4": 1.18, "B2GP-PLYP-D3(BJ)": 1.27, "CCSD(T)": 1.25}, {"member": "e⁻ + GeCl(NH2)2 → GeCl(NH2)⁻ + NH2 (X = Cl)", "ωB97M-V": 0.88, "PBE0-D3(BJ)": 0.9, "r²SCAN-D4": 0.86, "B2GP-PLYP-D3(BJ)": 0.94, "CCSD(T)": 0.92}], "agreement": {"margin": 0.05, "all methods": {"on_each_member's_sign": {"agree": 4, "disagree": 0}, "on_each_pair's_order": {"agree": 6, "disagree": 0}}, "PBE0-D3(BJ) against ωB97M-V": {"on_each_member's_sign": {"agree": 4, "disagree": 0}, "on_each_pair's_order": {"agree": 6, "disagree": 0}, "mean_difference": 0.0, "mean_absolute_difference_as_percent_of_the_mean_size": 1.1, "mean_absolute_difference_in_changes_between_members_as_percent_of_their_mean_size": 3.9}, "r²SCAN-D4 against ωB97M-V": {"on_each_member's_sign": {"agree": 4, "disagree": 0}, "on_each_pair's_order": {"agree": 6, "disagree": 0}, "mean_difference": -0.0625, "mean_absolute_difference_as_percent_of_the_mean_size": 4.4, "mean_absolute_difference_in_changes_between_members_as_percent_of_their_mean_size": 8.6}, "B2GP-PLYP-D3(BJ) against ωB97M-V": {"on_each_member's_sign": {"agree": 4, "disagree": 0}, "on_each_pair's_order": {"agree": 6, "disagree": 0}, "mean_difference": 0.055, "mean_absolute_difference_as_percent_of_the_mean_size": 3.9, "mean_absolute_difference_in_changes_between_members_as_percent_of_their_mean_size": 1.7}, "CCSD(T) against ωB97M-V": {"on_each_member's_sign": {"agree": 4, "disagree": 0}, "on_each_pair's_order": {"agree": 6, "disagree": 0}, "mean_difference": 0.0125, "mean_absolute_difference_as_percent_of_the_mean_size": 1.9, "mean_absolute_difference_in_changes_between_members_as_percent_of_their_mean_size": 6.4}}}]}